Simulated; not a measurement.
{"formula": "Zn3In2S6", "space_group": "P3m1", "property": "relaxed structure and ground state", "method": {"name": "rev-vdW-DF2", "program": "VASP 6.6.1", "in_general": "The crystal is relaxed with density functional theory in VASP, a plane-wave PAW code, using rev-vdW-DF2, a nonlocal van der Waals functional, with spin. DFT starts from a learned potential's guess (PET-MAD or PET-OMat) where that lies near the starting structure, and from the starting structure too where the guess goes far. A few collinear magnetic orders are tried wherever a moment survives, and the relaxation keeps the starting symmetry unless such an order lowers it. All this is at 0 K, for perfectly ordered crystals, without zero-point energy, spin–orbit coupling or a Hubbard U. VASP gives the energies, forces and stresses, and our own optimiser moves the atoms and the cell, with the stress corrected for the finite cutoff."}, "structure": {"cell": {"a": 3.88, "c": 18.319}, "sites": [["Zn", "1a", 0, 0, 0], ["Zn", "1a", 0, 0, 0.4226], ["Zn", "1b", "1/3", "2/3", 0.5904], ["In", "1b", "1/3", "2/3", 0.1845], ["In", "1c", "2/3", "1/3", 0.7963], ["S", "1a", 0, 0, 0.2418], ["S", "1a", 0, 0, 0.5561], ["S", "1a", 0, 0, 0.8764], ["S", "1b", "1/3", "2/3", 0.046], ["S", "1b", "1/3", "2/3", 0.3845], ["S", "1b", "1/3", "2/3", 0.7236]], "relaxed_in": "rev-vdW-DF2", "starting_structure": "a calculated one from the Materials Project", "before_relaxation": {"space_group": "P3m1", "cell": {"a": 3.906, "c": 18.784}, "sites": [["Zn", "1a", 0, 0, 0], ["Zn", "1a", 0, 0, 0.4266], ["Zn", "1b", "1/3", "2/3", 0.5981], ["In", "1b", "1/3", "2/3", 0.1764], ["In", "1c", "2/3", "1/3", 0.8028], ["S", "1a", 0, 0, 0.2313], ["S", "1a", 0, 0, 0.5636], ["S", "1a", 0, 0, 0.8804], ["S", "1b", "1/3", "2/3", 0.0429], ["S", "1b", "1/3", "2/3", 0.3894], ["S", "1b", "1/3", "2/3", 0.7323]]}}, "values": {"volume_Å3_per_atom": 21.71, "density_g_per_cm3": 4.3, "formation_energy_eV_per_atom": -0.678, "band_gap_eV": 0.0, "magnetic_order": "none"}, "notes_on_the_results": {"notes": ["Relaxed Zn₃In₂S₆: space group P3m1, 11 atoms in the primitive cell, 21.71 Å³ per atom, 4.30 g/cm³", "Neighbours: Zn1, Zn2 and Zn3 have 4 S at 2.26 to 2.45 Å [ZnS₄ tetrahedron, angles 106 to 113°]. In1 has 4 S (3 at 2.47 and 1 at 2.54 Å) [InS₄ tetrahedron, angles 103 to 115°]. In2 has 6 S (3 at 2.61 and 3 at 2.68 Å) [InS₆ octahedron, angles 85 to 96°]. S1 has 3 In at 2.47 Å. S2 has 4 Zn (3 at 2.33 and 1 at 2.45 Å). S3 and S6 have 1 Zn at 2.26 to 2.44 Å and 3 In at 2.61 to 2.68 Å. S4 has 3 Zn at 2.39 Å and 1 In at 2.54 Å. S5 has 3 Zn at 2.35 Å. The shortest Zn–Zn distance is 3.80 Å and In–In 3.88 Å.", "The strongest bonds, judged by their lengths, form layers, and the shortest contact between those is Zn–S at 3.31 Å.", "DFT ends in this structure both from the starting structure and from a learned potential's guess.", "Formation energy: −0.678 eV per atom, from hcp Zn (space group P6_3/mmc), tetragonal In (space group I4/mmm) and orthorhombic S₈ (space group Fddd).", "Magnetism: no moments. No lower state came from starting with parallel spins.", "Band gap (rev-vdW-DF2): none, or under 0.05 eV, as the valence and conduction bands touch or nearly do. They are at most 0.01 eV apart, and the search goes no further. The density of states at the Fermi level, averaged over about 0.1 eV, is under 0.02 per eV per atom."]}, "run_times": {"this_calculation": ["VASP, rev-vdW-DF2 single point, 4 runs (11 atoms, light settings): from 33 s (25 k-points, spin-polarised) to 76 s (144 k-points, spin-polarised) on 16 vCPUs, summing to 3.5 min.", "The learned potential PET-OMat, finite-difference Hessian to precondition DFT's relaxation, 3 runs (11 atoms): 7 to 9 s each on 4 vCPUs (AMD EPYC), summing to 24 s.", "VASP, rev-vdW-DF2 relaxation, 3 runs (11 atoms): from 2.5 min (36 k-points, 5 steps) to 5.4 min (300 k-points, 3 steps) on 16 vCPUs (AMD EPYC), summing to 12 min.", "VASP, rev-vdW-DF2 single point with band energies (11 atoms, 225 k-points, bands at 277 k-points): 6.4 min on 16 vCPUs (Intel Xeon).", "Together these used 6.0 vCPU-hours."]}}